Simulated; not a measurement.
{"formula": "LaAu4Si2", "space_group": "Cmmm", "property": "orbital make-up of the electronic states", "method": {"name": "r²SCAN, with Löwdin's projections of the states", "program": "our DFT code", "known_error": "In our tests on 61 crystals, our DFT code and VASP agreed within 0.05 eV on a centre and 1 point on a share nine times in ten, but another choice of orbitals often changes a share by 10 to 60% of itself, and typically moves a centre by 0.1 eV, or by 0.3 for an early metal's d and 0.7 for a metal's p."}, "notes": ["Our DFT code projects the states on free atoms' orbitals, made orthogonal by Löwdin's method, and our own script averages over energy, so counts and shares are approximate.", "A shell's centre is the mean energy of the middle 80% of its filled states, over all its element's atoms, and its marks are the means around their 10% and 90% points. Its count includes its share of the bonds, so a formally empty shell has one too.", "Energies are from the Fermi level, and states are counted down to −12 eV, or −17 for La 5d and Si 3p. A shell may have gaps between its marks, so its centre is a mean and needn't be a level. Weight in a distant band can pull a mark far out, and the centre too.", "Densities of states are of both spins, and are converged to about 5%, except beside narrow peaks and in dips. Those at the Fermi level are averaged over about 0.1 eV, so beside a steep edge they take in its tail.", "The rest of the states lies in shells that aren't named, such as most elements' outer s, or in no orbital, as between the atoms. Most metals' empty p shells aren't projected on, so their neighbours' counts and shares take in part of that weight.", "The d shell of La is wide enough to take in part of the neighbours' states, so its weight in the filled states and at the Fermi level can be too high.", "The f shell of La is empty in the free atom, so its count is mixed in from other states, and its weight in the filled states and at the Fermi level depends much on the projection.", "These states are calculated without spin–orbit coupling, which would split Au 5d."], "values": {"filled_shells": {"La 5d": {"electrons_per_atom": 2.3, "centre_eV": -3.15, "lower_mark_eV": -8.0, "upper_mark_eV": -0.5}, "La 4f": {"electrons_per_atom": 0.2, "centre_eV": -2.49, "lower_mark_eV": -6.1, "upper_mark_eV": -0.2}, "Au 5d": {"electrons_per_atom": 9.6, "centre_eV": -5.08, "lower_mark_eV": -6.7, "upper_mark_eV": -3.3}, "Si 3p": {"electrons_per_atom": 3.0, "centre_eV": -4.17, "lower_mark_eV": -7.6, "upper_mark_eV": -0.9}}, "states_at_the_fermi_level_per_eV_per_atom": 0.31, "mean_states_per_eV_per_atom_in_ranges_from_the_fermi_level": {"−1.5 to 0 eV": 0.36, "−0.3 to 0 eV": 0.31, "0 to 0.3 eV": 0.3, "0 to 1.5 eV": 0.33}, "shares_at_the_fermi_level_percent": {"Si 3p": 24, "La 5d": 19, "Au 5d": 15, "La 4f": 5, "the rest": 36}, "states_at_the_fermi_level_per_eV_per_atom_of_its_element": {"La 5d": 0.42, "La 4f": 0.12, "Au 5d": 0.082, "Si 3p": 0.27}}, "structure": {"cell": {"a": 4.422, "b": 13.626, "c": 4.437}, "sites": [["La", "2a", 0, 0, 0], ["Au", "4i", 0, 0.3246, 0], ["Au", "4j", 0, 0.1753, 0.5], ["Si", "4j", 0, 0.4111, 0.5]], "relaxed_in": "r²SCAN", "starting_structure": "a calculated one from the Alexandria database"}, "ground_state": {"method": "r²SCAN", "program": "our DFT code", "energy_above_hull_meV_per_atom": 0, "magnetic_order": "none"}, "notes_on_the_results": {"notes": ["Within 1.5 eV of the Fermi level the density of states, per eV and atom and averaged over about 0.1 eV, is highest (0.64) at the upper end of that range. Within 1.5 eV of the Fermi level it is lowest (0.27) at +0.50 eV."]}, "run_times": {"this_property": ["Our DFT code, r²SCAN single point with density of states (7 atoms, 648 k-points, 3,840-point k-mesh for the density of states): 26 s on 16 vCPUs (AMD EPYC)."]}}